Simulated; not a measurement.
{"formula": "KRhP4O12", "space_group": "C2/m", "property": "refractive index and optical absorption", "method": {"name": "r²SCAN by independent particles, moved to HSE06's gap, without excitons, local fields, phonons or spin–orbit coupling", "program": "dft", "known_error": "In our tests on 54 crystals with direct gaps over 1.2 eV, it missed the refractive index measured below the gap by 3% on average, while Abbe numbers were about a quarter too high, and absorption near the edge was often only half the measured."}, "notes": ["If this gap lies between the filled and the empty d levels of Rh, excitations within that shell can absorb light far below it.", "The onsets share the error of HSE06's gap. In our tests on 13 compounds of Ru, Rh or Os without moments, to which it gave under 2.3 eV, HSE06's gap was always wider than the measured one, by 0.35 eV on average.", "Coordinates of k are in the reciprocal axes of the conventional cell.", "The remaining notes are on the crystal's structure and ground state.", "In our tests on compounds of Rh, Ir, Pd, Pt or Au with oxygen or a halogen, the gap in r²SCAN was typically 30 to 50% narrower than HSE06's, which may itself be too wide."], "structure": {"cell": {"a": 17.049, "b": 12.336, "c": 5.122, "beta": 101.88}, "sites": [["K", "4i", 0.0912, 0, 0.7425], ["Rh", "4e", 0.25, 0.25, 0], ["P", "8j", 0.0774, 0.2219, 0.1622], ["P", "8j", 0.1906, 0.3806, 0.4697], ["O", "4g", 0, 0.2847, 0], ["O", "4i", 0.3391, 0, 0.6182], ["O", "8j", 0.0544, 0.1242, 0.292], ["O", "8j", 0.1106, 0.3155, 0.3756], ["O", "8j", 0.1343, 0.2089, 0.9737], ["O", "8j", 0.2146, 0.3812, 0.7681], ["O", "8j", 0.2452, 0.1533, 0.6759]], "relaxed_in": "r²SCAN", "starting_structure": "a guess, made by putting other elements into another crystal's structure, and relaxing or resizing it with learned potentials"}, "values": {"refractive_index_at_long_wavelengths": 1.6, "electronic_permittivity": 2.58, "refractive_index_at_589_nm": 1.62, "refractive_index_at_589_nm_by_polarisation": {"at 34° from a": 1.6, "along b": 1.6, "at 22° from c": 1.67}, "birefringence_at_long_wavelengths": 0.054, "birefringence_at_589_nm": 0.063, "abbe_number": 44, "onset_of_direct_absorption_at_1_per_μm_eV": 4.11, "onset_above_band_gap_eV": 0.06, "onset_of_direct_absorption_at_10_per_μm_eV": 6.13, "direct_absorption_at_589_nm_per_μm": 0, "efficiency_of_an_ideal_solar_cell_0.5_μm_thick_by_direct_absorption_percent": 0.0}, "ground_state": {"method": "r²SCAN", "program": "dft", "energy_above_hull_meV_per_atom": 0, "magnetic_order": "none"}, "notes_on_the_results": {"notes": ["Every transition is moved up by 1.67 eV, which makes the least direct gap 4.07 eV, as in HSE06. That is also its band gap, to within 0.02 eV.", "The transition across r²SCAN's least direct gap, at the zone-boundary point k = (0, 0, 0.5), is forbidden or nearly so: its Kane energy 2|p|²/m is under 0.01 eV. The first transition at that point whose mean Kane energy is 1 eV or more lies 2.80 eV higher.", "Some polarisation reaches 1 per μm at 4.09 eV, and each has done so by 4.88 eV. But they don't all reach it at once until 5.51 eV.", "Up to 11 eV, the mean ε₂, smoothed by 0.1 eV, has peaks of 0.33 at 4.3 eV, 2.4 at 7.3 eV and 1.2 at 9.8 eV."]}, "run_times": {"this_property": ["HSE06 single point with band energies (36 atoms, 24 k-points, bands at 4 k-points): 46 s on 32 vCPUs (Intel Xeon).", "r²SCAN single point with independent-particle optics (36 atoms, 36 k-points, 239 bands, k·p interpolation between the k-points): 53 s on 16 vCPUs (Intel Xeon).", "r²SCAN single point with independent-particle optics (36 atoms, 36 k-points, 1 k-point for the optics, 62 empty bands): 25 s on 16 vCPUs (Intel Xeon).", "Together these used 45 vCPU-minutes."]}}